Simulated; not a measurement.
{"formula": "CsNa2Be6(BO3)5", "space_group": "C2", "property": "effective masses", "method": {"name": "r²SCAN without spin–orbit coupling or phonons, as the bare bands' conductivity masses, averaged over each edge's carriers at 300 K", "program": "The DFT code and BoltzTraP2 26.3.1", "known_error": "We have no test on bands as narrow as its holes', whose masses depend strongly on the functional, and whose real carriers often hop as small polarons, while in our tests the electrons' masses of 12 semiconductors were 8% off HSE06's."}, "notes": ["A carrier's mass is the harmonic mean over directions.", "The distance to the next band is the least at one k-point, among the states within 0.1 eV of the edge.", "A density-of-states mass gives the effective density of states at 300 K, and can lie under the conductivity mass where a band isn't parabolic.", "The remaining notes are on the crystal's structure and ground state.", "The gap in r²SCAN is typically 20 to 30% too narrow, by our tests."], "values": {"electron_mass_mₑ": 0.58, "electron_masses_by_direction_mₑ": {"along b": 0.51, "at 20° from c": 0.62, "at 9° from [101]": 0.63}, "electron_density_of_states_mass_mₑ": 0.58, "effective_density_of_conduction_states_at_300_K_per_cm3": 1.1e+19, "conduction_bottom_at": "Γ", "distance_to_the_next_conduction_band_eV": 1.05, "hole_mass_mₑ": 11, "hole_masses_by_direction_mₑ": {"at 16° from a": 5.5, "at 16° from the normal to the ab plane": 17, "along b": 40}, "hole_density_of_states_mass_mₑ": 9.4, "effective_density_of_valence_states_at_300_K_per_cm3": 7.3e+20, "valence_top_at": "Γ", "distance_to_the_next_valence_band_eV": 0.0}, "structure": {"cell": {"a": 13.872, "b": 4.418, "c": 10.848, "beta": 103.19}, "sites": [["Cs", "2a", 0, 0.0036, 0], ["Na", "4c", 0.1859, 0.4817, 0.5412], ["Be", "4c", 0.0125, 0.4754, 0.6346], ["Be", "4c", 0.1423, 0.975, 0.7017], ["Be", "4c", 0.2426, 0.4783, 0.0777], ["B", "2b", 0, 0.9692, 0.5], ["B", "4c", 0.1619, 0.4763, 0.8357], ["B", "4c", 0.1661, 0.4908, 0.2758], ["O", "2b", 0, 0.2784, 0.5], ["O", "4c", 0.0538, 0.8116, 0.6011], ["O", "4c", 0.0886, 0.4959, 0.3325], ["O", "4c", 0.1096, 0.3217, 0.7313], ["O", "4c", 0.1553, 0.4941, 0.1478], ["O", "4c", 0.1636, 0.7857, 0.8346], ["O", "4c", 0.2116, 0.3196, 0.9394], ["O", "4c", 0.2386, 0.9826, 0.6422]], "relaxed_in": "r²SCAN", "starting_structure": "a measured one from the Crystallography Open Database"}, "ground_state": {"method": "r²SCAN", "program": "dft", "energy_above_hull_meV_per_atom": 7, "magnetic_order": "none"}, "run_times": {"this_property": ["r²SCAN single point with band energies, 5 runs (29 atoms, 30 k-points): from 15 s (bands at 56 k-points) to 66 s (bands at 278 k-points) on 16 vCPUs (AMD EPYC), summing to 3.0 min.", "BoltzTraP2, band interpolation and Boltzmann transport (29 atoms, 5 bands, 483 irreducible k-points): 6 s on 4 vCPUs (AMD EPYC).", "Together these used 49 vCPU-minutes."]}}